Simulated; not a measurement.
{"formula": "CaCuO(AsO4)", "space_group": "P2_12_12_1", "property": "band gap", "method": {"name": "HSE06, without phonons or spin–orbit coupling, but for the values that name the coupling", "program": "dft", "known_error": "In our one test on a compound with trivalent Cu, Ag or Au, the mixed-valent AgO, HSE06's gap was a few tenths of an eV narrower than the measured one, though it often overstates other metals' gaps between d levels."}, "notes": ["If this gap lies between the filled and the empty d levels of Cu, HSE06 may overstate it, since in pyrite it sets such levels over 1 eV farther apart than GW does (Zhang and Jiang, 2021, Front. Chem. 9, 747972).", "HSE06's band edges were sought on its k-mesh, at points where the ground state's bands lie at or near their edges, and where its own levels pointed to a narrower gap. So a place that symmetry doesn't fix is usually taken from those bands, and is only rough.", "Coordinates of k are in the reciprocal axes of the conventional cell."], "structure": {"cell": {"a": 5.605, "b": 7.595, "c": 9.42}, "sites": [["Ca", "4a", 0.0187, 0.2069, 0.1702], ["Cu", "4a", 0.2481, 0.7498, 1], ["As", "4a", 0.0182, 0.5564, 0.695], ["O", "4a", 0.0019, 0.1394, 0.4171], ["O", "4a", 0.0022, 0.3538, 0.6027], ["O", "4a", 0.0803, 0.7128, 0.5753], ["O", "4a", 0.2456, 0.4606, 0.3022], ["O", "4a", 0.2476, 0.9308, 0.2314]], "relaxed_in": "r²SCAN", "starting_structure": "a calculated one from the Alexandria database"}, "values": {"band_gap_eV": 2.37, "gap_type": "indirect", "valence_top_at": "near k = (0, 0.33, 0)", "conduction_bottom_at": "zone-boundary point k = (0.5, 0, 0.5)", "least_direct_gap_eV": 2.54, "least_direct_gap_at": "Γ", "band_gap_with_spin_orbit_eV": 2.36}, "ground_state": {"method": "r²SCAN", "program": "dft", "energy_above_hull_meV_per_atom": 71, "band_gap_eV": 0.78, "magnetic_order": "none"}, "notes_on_the_results": {"notes": ["The gap with spin–orbit coupling is HSE06's, less the 0.01 eV that the coupling takes from the gap in r²SCAN on this structure.", "In hindsight, the test on AgO probably shows no error of HSE06's."]}, "run_times": {"this_property": ["HSE06 single point with band energies (32 atoms, 54 k-points, bands at 7 k-points): 96 s on 32 vCPUs (Intel Xeon).", "r²SCAN+SOC single point with band energies (32 atoms, 54 k-points, with a search for the band edges over many further k-points): 4.1 min on 16 vCPUs (Intel Xeon).", "Together these used 1.9 vCPU-hours.", "Of these, the runs added for a study of the band edges with spin–orbit coupling (methods run: r²SCAN+SOC) used 65 vCPU-minutes.", "A calculation may also rest on runs that weren't added for it."]}}